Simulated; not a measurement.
{"title": "Infrared bands before and after a step. Dissociative adsorption, on bare β-Ga₂O₃(010): MoO₂Cl₂ dissociates at its bond to Cl", "sort": "dissociative adsorption", "process": "Steps of this sort occur in chemical vapour and atomic layer deposition. These molecules and this surface are one of many combinations that were calculated for comparison, and need not be a working process.", "equation": "MoO₂Cl₂ → MoO₂Cl* + Cl*", "notation": "A star marks what is bound to the surface.", "surface": "bare β-Ga₂O₃(010)", "molecules": ["MoO₂Cl₂, dichlorodioxomolybdenum"], "series": [{"series": "on several surfaces: MoO₂Cl₂ dissociates at its bond to Cl", "what_changes": "the surface", "here": "bare β-Ga₂O₃(010)"}], "method": {"structures": "The slab was cut from the bulk crystal, with 6 planes, of which the lowest 2 are held. Its back is bare and relaxed. The cell has r²SCAN+rVV10's own lattice constants. A learned potential (or in a few steps a rule) proposed the step's product, and r²SCAN+rVV10 in our DFT code relaxed it and the surface before the step. Lower forms may exist. The periodic cell is 11.59 by 12.21 Å at 104°, with about 10 Å of vacuum along z. For this record each method relaxed all but the 40 held atoms again, in that same cell, by our quasi-Newton optimiser on VASP's forces, to 0.015 eV/Å unless a doubt says otherwise.", "dft": "Plane-wave PAW DFT in VASP 6.6.1, with a cutoff of 520 eV, the Γ point alone, Gaussian smearing of 0.01 eV, a dipole correction, and no spin unless a note says so. A value is r²SCAN+rVV10's unless it names another method.", "vibrations": "Each method's force constants are from central differences of its forces, at ±0.03 Å, or ±0.015 Å for an H on C, N, O, F or another H. Only the atoms whose positions are listed move: the added and the reacting groups, some other groups whose bond to H the step stretches, shortens or turns, and some of the atoms that hold them. The others are held in place, and atoms that a translation of the slab relates share their constants.", "bands": "A band gathers nearby modes with one assignment, and gives their summed intensity and their mean wavenumber, weighted by the intensities of r²SCAN+rVV10's modes. Another method's modes, and those with every moving H replaced by D, are matched by overlap, and left out where that is poor. Modes under 300 cm⁻¹ aren't given, nor the slab's own, nor most that are dark because like groups move out of phase. A band's coupling is the kinetic energy that the held neighbours would have as free masses, as a share of its own. It's stated from 4%, where the band is less sure, and the band is left out from 8%, or from 30% for a ligand's own motion. Some that are given still lie among the slab's own phonons, and would mix with them.", "assignments": "Our code makes the assignments, by each bond's share of the potential energy and the bends' kinetic energies. Shares are rough for bends, and for bonds in a ring or a bridge, so a name with a share under half is unsure too. “On” lists a group's bonded neighbours, and a dash says nothing of a bond's order. Symmetric and antisymmetric compare a bridge's bonds to like atoms, and otherwise the like bonds of the atom that is named first. A skeletal bend changes the directions of the named atom's bonds to heavy atoms. Its share is scaled down above 1100 cm⁻¹, where such motion is mostly recoil. A force constant is the Cartesian one between the bond's two atoms, along the bond, and not a valence one.", "intensities": "An intensity is the usual double-harmonic one, per mole of cells, for only the named directions of the field. The normal one is from the slope of the whole cell's dipole, so it includes the slab's screening, and is that for a field in the vacuum. The in-plane one sums both directions, from PBEsol's Born charges by perturbation theory, with no dipole correction. These are rough on so few k-points, and what their sum misses zero by is taken off the slab's own heavy atoms. "}, "known_errors": ["Against 27 measured bands of groups on oxides and nitrides, mostly as powders or films, r²SCAN+rVV10's wavenumbers (with anharmonicity for stretches of H, and otherwise harmonic) are a median 1.5% off, or 27 cm⁻¹, with 11 too high. 25 are within 6%, and the worst is 9% off. Of 24 differences of 20 cm⁻¹ or more between like bands, 19 have the right sign, and their median error is 60%. 2 more measured bands couldn't be matched with a calculated one. 1 hadn't finished, and couldn't turn the verdict. That missed our marks, which were a median of 2.5%, nine in ten within 6%, four signs in five, and differences to 50%.", "Intensities weren't checked on surfaces. In 21 measured bands of 8 small gases, r²SCAN+rVV10's are a median 18% off, and lie between 0.7 and 1.6 times the measured ones, which are themselves unsure by 10 to 20%.", "On 10 structures, letting one more shell of atoms move moved the bands above 1200 cm⁻¹ by a median of under 0.1% (at most 0.9%), and moved or split the lower ones by a median 0.7% (at most 7.4%). The former's intensities of over 10 km/mol changed by a median of under 1% (at most 87%).", "On 10 structures, a cutoff of 800 eV with finer grids (or on a metal a finer k-mesh and semicore shells) moved the bands above 1200 cm⁻¹ by a median 0.4% (at most 0.9%), and moved or split the lower ones by a median 0.2% (at most 2.1%). The former's intensities of over 10 km/mol changed by a median 3% (at most 25%).", "Wavenumbers are unscaled, and are for this one structure at rest, with its periodic images moving in phase. Overtones, Fermi resonances, line widths, temperature, other conformers and sites, and coupling to groups that are held are all left out."], "doubts": ["Some of these results are doubtful; see the notes after them."], "after_the_step": {"moving_atoms": "Ga₆MoO₄Cl₂", "modes_given": "6 of 39", "bands": [{"assignment": "Mo–O stretch of O on Mo", "at": "O123", "modes": 1, "harmonic_per_cm": {"r²SCAN+rVV10": 1039, "rev-vdW-DF2": 1003, "PBEsol": 1021}, "normal_intensity_km_per_mol": {"r²SCAN+rVV10": 61, "rev-vdW-DF2": 54, "PBEsol": 56}, "in_plane_intensity_km_per_mol": {"PBEsol": 25}, "bond_Å": {"r²SCAN+rVV10": 1.671, "rev-vdW-DF2": 1.684, "PBEsol": 1.676}, "force_constant_eV_per_Å2": 52.8}, {"assignment": "symmetric Mo–O stretch of O on Ga and Mo", "at": "O115 O122", "share_percent": 77, "mixed_with": "Ga–O stretch of O on Ga and Mo (17%)", "modes": 1, "harmonic_per_cm": {"r²SCAN+rVV10": 872, "rev-vdW-DF2": 844, "PBEsol": 858}, "normal_intensity_km_per_mol": {"r²SCAN+rVV10": 51, "rev-vdW-DF2": 53, "PBEsol": 52}, "in_plane_intensity_km_per_mol": {"PBEsol": 7.5}, "bond_Å": {"r²SCAN+rVV10": 1.799, "rev-vdW-DF2": 1.81, "PBEsol": 1.802}, "force_constant_eV_per_Å2": 28.7}, {"assignment": "antisymmetric Mo–O stretch of O on Ga and Mo", "at": "O115 O122", "share_percent": 78, "mixed_with": "Ga–O stretch of O on Ga and Mo (21%)", "modes": 1, "harmonic_per_cm": {"r²SCAN+rVV10": 830, "rev-vdW-DF2": 806, "PBEsol": 818}, "normal_intensity_km_per_mol": {"r²SCAN+rVV10": 27, "rev-vdW-DF2": 13, "PBEsol": 14}, "in_plane_intensity_km_per_mol": {"PBEsol": 1200}, "bond_Å": {"r²SCAN+rVV10": 1.812, "rev-vdW-DF2": 1.82, "PBEsol": 1.813}, "force_constant_eV_per_Å2": 27.1}, {"assignment": "Mo–O stretch of O on two Ga and Mo", "at": "O111", "share_percent": 43, "mixed_with": "Ga–O stretch of O on two Ga and Mo (21%); skeletal bend at Ga on five O (21%)", "modes": 1, "harmonic_per_cm": {"r²SCAN+rVV10": 669, "rev-vdW-DF2": 641, "PBEsol": 651}, "normal_intensity_km_per_mol": {"r²SCAN+rVV10": 17, "rev-vdW-DF2": 18, "PBEsol": 18}, "in_plane_intensity_km_per_mol": {"PBEsol": 750}, "bond_Å": {"r²SCAN+rVV10": 1.942, "rev-vdW-DF2": 1.95, "PBEsol": 1.941}, "force_constant_eV_per_Å2": 12.3}, {"assignment": "Ga–O stretch of O on Ga and Mo", "at": "O122", "modes": 1, "harmonic_per_cm": {"r²SCAN+rVV10": 499, "rev-vdW-DF2": 472, "PBEsol": 479}, "normal_intensity_km_per_mol": {"r²SCAN+rVV10": 5.8, "rev-vdW-DF2": 4.0, "PBEsol": 4.4}, "in_plane_intensity_km_per_mol": {"PBEsol": 140}, "bond_Å": {"r²SCAN+rVV10": 1.891, "rev-vdW-DF2": 1.901, "PBEsol": 1.886}, "force_constant_eV_per_Å2": 8.1}, {"assignment": "skeletal bend at Mo on Cl and four O", "at": "Mo121", "share_percent": 21, "mixed_with": "skeletal bend at Ga on Cl and three O (18%)", "coupling_percent": 8, "modes": 1, "harmonic_per_cm": {"r²SCAN+rVV10": 452, "rev-vdW-DF2": 435, "PBEsol": 431}, "normal_intensity_km_per_mol": {"r²SCAN+rVV10": 17, "rev-vdW-DF2": 14, "PBEsol": 15}, "in_plane_intensity_km_per_mol": {"PBEsol": 50}}], "strongest_left_out_for_their_coupling": ["skeletal bend at Mo on Cl and four O", "symmetric Ga–Cl stretch of Cl on two Ga", "Ga–O stretch of O on Ga and Mo", "skeletal bend at Ga on Cl and three O", "Ga–Cl stretch of Cl on Ga and Mo"], "agreement": "rev-vdW-DF2's wavenumbers lie a mean 3.8% below r²SCAN+rVV10's, and it agrees on the order of 5 of 5 pairs of bands 20 to 200 cm⁻¹ apart. PBEsol's wavenumbers lie a mean 2.7% below r²SCAN+rVV10's, and it agrees on the order of 5 of 5 pairs of bands 20 to 200 cm⁻¹ apart.", "positions_Å": "Ga85 1.63 9.99 10.86; Ga101 1.42 13.19 12.44; Ga102 6.94 12.97 12.48; Ga103 -2.14 11.39 12.69; Ga104 4.47 10.72 12.52; Ga107 -0.07 7.65 12.20; O111 2.71 10.01 12.69; O115 0.17 9.32 12.98; Mo121 1.31 10.36 13.98; O122 1.60 12.12 13.99; O123 1.78 9.71 15.45; Cl124 5.59 11.88 14.14; Cl125 -1.05 11.31 14.68"}, "difference_spectrum": {"about": "r²SCAN+rVV10's harmonic spectrum of the moving groups alone, after the step less before, for a field along the normal, with Gaussian lines 20 cm⁻¹ wide at half height. These are its largest peaks above 950 cm⁻¹ that come from the bands given, each as the km/mol of one line of the same height. A band that only shifts makes a loss beside a gain, though one of the two can be too low or too weak to be listed. Gases aren't included. Nor are any groups that were held, whose intensities can change by as much or more, as an adsorbate screens or turns them.", "peaks": [{"per_cm": 1039, "gain": 61, "mostly": "Mo–O stretch of O on Mo"}]}, "notes": ["No bands were calculated before the step, where the reacting site has only bare atoms."], "notes_on_the_results": {"doubts": ["In the step, several of the slab's own bonds changed too. The equation doesn't show that."]}, "run_times": ["r²SCAN+rVV10 relaxation in VASP, after a rough warm-up in PBEsol (125 atoms): 4,424 s on 32 vCPUs (AMD EPYC).", "r²SCAN+rVV10 force constants and dipole derivatives by finite differences in VASP, after a rough warm-up in PBEsol, 4 runs (125 atoms): 2,816 to 14,850 s each on 32 vCPUs (AMD EPYC).", "rev-vdW-DF2 relaxation in VASP, after a rough warm-up in PBEsol (125 atoms): 2,323 s on 32 vCPUs (AMD EPYC).", "rev-vdW-DF2 force constants and dipole derivatives by finite differences in VASP, after a rough warm-up in PBEsol, 2 runs (125 atoms): 7,167 to 8,788 s each on 32 vCPUs (AMD EPYC, Intel Xeon).", "PBEsol relaxation in VASP, after a rough warm-up in PBEsol (125 atoms): 2,604 s on 16 vCPUs (AMD EPYC).", "PBEsol force constants and dipole derivatives by finite differences in VASP, after a rough warm-up in PBEsol, 2 runs (125 atoms): 6,095 to 6,310 s each on 16 vCPUs (AMD EPYC, Intel Xeon).", "PBEsol Born charges by perturbation theory in VASP, after a rough warm-up in PBEsol (125 atoms): 12,503 s on 16 vCPUs (AMD EPYC)."]}